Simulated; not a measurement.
{"formula": "Y2TiVO6", "space_group": "P2_1/c", "property": "magnetic ground state among collinear orders", "method": {"name": "r²SCAN+U (U = 1.4 eV on Ti and 1 eV on V)", "program": "dft", "known_error": "On oxides and halides with a U in our tests, it told rightly whether a magnet has a net moment or is an antiferromagnet in 158 of 184, missed measured ordered moments by 0.3 μB on average, and gave an order to 10 of 11 that really have none. Its competing phases and elements may have used one too. Put on one zero, their energies agreed within 0.13 meV per atom in nine of ten, but about one magnetic run in fifty ended in another state."}, "notes": ["The moments are spins alone, and a site's is that within a sphere whose radius is about 0.4 of its atom's shortest bond.", "In our tests on oxides, the gap in r²SCAN with a U missed measured ones by 0.5 eV on average, and was about as often too wide as too narrow."], "caution": "Some of these results are doubtful; see the notes after them.", "structure": {"cell": {"a": 5.305, "b": 5.648, "c": 9.263, "beta": 124.21}, "sites": [["Y", "4e", 0.2714, 0.0692, 0.7518], ["Ti", "2a", 0, 0, 0], ["V", "2d", 0.5, 0, 0.5], ["O", "4e", 0.1234, 0.0469, 0.242], ["O", "4e", 0.2444, 0.7062, 0.0635], ["O", "4e", 0.3565, 0.1858, 0.0556]], "relaxed_in": "r²SCAN+U (U = 1.4 eV on Ti and 1 eV on V)", "starting_structure": "a calculated one from the Alexandria database"}, "values": {"magnetic_order": "antiferromagnetic", "kind_of_order_is_decided_in_this_method": true, "net_moment_μB_per_formula_unit": 0.0, "site_moments_μB": {"Ti": [0.06, -0.06], "V": [2.09, -2.09]}, "list_of_orders": [{"order": "the ground state's order (spins opposed in none of the V–V pairs at 5.30 Å, all at 5.42 Å and none at 5.65 Å)", "energy_meV_per_magnetic_atom": -1.9}, {"order": "spins opposed in none of the V–V pairs at 5.30 Å, half at 5.42 Å and all at 5.65 Å", "energy_meV_per_magnetic_atom": -1.8}, {"order": "spins opposed in all of the V–V pairs at 5.30 Å, half at 5.42 Å and all at 5.65 Å", "energy_meV_per_magnetic_atom": -0.9}, {"order": "spins opposed in none of the V–V pairs at 5.30 Å, half at 5.42 Å and none at 5.65 Å", "energy_meV_per_magnetic_atom": -0.7}, {"order": "parallel spins", "energy_meV_per_magnetic_atom": 0}]}, "ground_state": {"method": "r²SCAN+U", "program": "dft", "energy_above_hull_meV_per_atom": 0}, "notes_on_the_results": {"notes": ["By their coarse meshes of k-points, the list's energies can be several meV off.", "The lowest calculated mixture of competing phases rests on the fitted energy of V, with which that metal's compounds are usually off by 0.1 eV for each of its atoms, and seldom by over 0.3. Alloys and other metal-rich compounds of V are left out in r²SCAN+U, and one of them might lower the mixture.", "Spins are parallel out to 5.30 Å, and opposed in all of the V–V pairs at 5.42 Å and in all at 5.47 Å. The spins form alternating (001) layers, 3.8 Å apart.", "This is the lowest state found from nine collinear starts. The list's distances and energies, per V, are from rougher runs with fewer k-points, on the structure relaxed from parallel spins. With the full k-points, and relaxed only where that promised a gain, this state lies 1.9 meV per V below parallel spins. Relaxing this order promised next to no gain, so its structure is the one to which the parallel start relaxed. The list leaves out further states, from +1.3 up."]}}